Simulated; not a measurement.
{"title": "Dissociative adsorption, on bare Si(100), with buckled dimers (p(2×2)): GaMe₃ dissociates at its bond to Me", "sort": "dissociative adsorption", "process": "Steps of this sort occur in chemical vapour and atomic layer deposition. These molecules and this surface are one of many combinations that were calculated for comparison, and need not be a working process.", "equation": "GaMe₃ → GaMe₂* + Me*", "notation": "A star marks what is bound to the surface. Me is methyl.", "surface": "bare Si(100), with buckled dimers (p(2×2))", "molecules": ["GaMe₃, trimethylgallium (TMGa)"], "series": [{"series": "on several surfaces: GaMe₃ dissociates at its bond to Me", "what_changes": "the surface", "here": "bare Si(100), with buckled dimers (p(2×2))"}, {"series": "on bare Si(100), with buckled dimers (p(2×2)): MMe₃ dissociates at its bond to Me", "what_changes": "the central atom M", "here": "Ga"}, {"series": "on bare Si(100), with buckled dimers (p(2×2)): GaL₃ dissociates at its bond to L", "what_changes": "the ligand L", "here": "Me"}], "method": {"slab": "The slab was cut from the bulk crystal, with 7 atomic layers and an H-capped back. The lowest 2 layers and their H are held. The cell has r²SCAN+rVV10's own lattice constants. The p(2×2) buckling stands in for the real face's closely related c(4×2). For this record DFT relaxed all but the 32 held atoms of the slab's 72 (Si₅₆H₁₆), in a periodic cell of 10.87 by 10.87 Å at 90° (1.18 nm²) that is 27.5 Å high. Any DFT that went into making the slab beforehand, as for its lattice constants, was done in our DFT code, another plane-wave PAW code.", "dft": "Plane-wave PAW DFT in VASP 6.6.1, with a cutoff of 500 eV, a 2×2 mesh of k-points shifted from Γ by 0.5 and 0.5 of a step, Gaussian smearing of 0.01 eV and a dipole correction. Each gas is one molecule in a box, at the same cutoff. The PAW datasets are VASP's C_GW_new, Ga_d, H_GW and Si, whose projectors are applied in real space on slabs. Structures were converged on r²SCAN+rVV10's own forces, to 0.03 eV/Å unless a doubt says otherwise, by our optimiser, in which a learned potential only chooses the next point. Each energy is then a single point from a fresh start, with its total moment held at a whole number. Where a closed shell on a slab had orbitals that polarise easily, or a narrow gap, a start with opposed moments was tried too, and a triplet if that won, if the gap was narrow or, in r²SCAN+rVV10, if one atom had filled and empty levels close together. A molecule with a small gap was tried at other total moments. Other methods began from r²SCAN+rVV10's moments, and on a slab kept an open shell's total. The lowest state is given, and that search can miss a lower one. The values in HSE06-D3(BJ), rev-vdW-DF2 and RPBE are such single points on r²SCAN+rVV10's structures, and not those methods' own minima or saddles. RPBE has no dispersion term, so can put a state that dispersion binds, as it does a large adsorbed molecule, far too high. Short launches in RPBE start each run, seed its spins, and print the charges of r²SCAN+rVV10's orbitals, which they then hold still. Their energies and forces, of which VASP can warn, aren't used.", "search": "Paths were searched with the potential PET-MAD (PET-MAD-S 1.6, learned from r²SCAN without spin), with D3(BJ) added. From 8 choices of reacting atoms it relaxed 207 poses with the bonds half made, tried to climb from 29 of them to saddles, and drove the bonds from 20 other starts, and found 12 paths, repeats included. The choices were of these sorts: with the molecule's Ga brought to a Si atom bonded to three Si, and its C to a Si atom bonded to three Si, across the bond between those; with the molecule's Ga brought to a Si atom bonded to three Si, and its C to a Si atom bonded to three Si. A second learned potential made 91 further searches for saddles and relaxed 200 poses of the adsorbed gas. One of the lowest paths was then tried in DFT. A lower path, or another reaction altogether, may exist. Any barrier between the gas and the path's start wasn't searched for in DFT.", "zero_point_terms": "They are harmonic, from the vibrations of 19 atoms at and around the reacting bonds, with all the others held. Each is for r²SCAN+rVV10's own states, and needn't suit a method whose value is between others. DFT's are from central differences of 0.03 Å, which soften the turning of an X–H, so that a free H₂'s or HF's reads up to about 200i cm⁻¹. "}, "known_errors": ["This sort of step missed our check against measurements. Against 2 measured activation energies of water's and methanol's sticking on Si(001), with zero-point terms added, r²SCAN+rVV10 was off by 0.45 eV on average (123% of their mean size), and too low in each. On the same structures the error was 0.27 eV (74%) in HSE06-D3(BJ), 0.33 eV (92%) in rev-vdW-DF2, 0.15 eV (40%) in RPBE. An apparent activation energy of sticking is only a rough measure of the saddle's energy from the gas. No precursor was checked. These checks, and any counts of repeated searches, are from calculations in our DFT code, another code. On our DFT code's structures for 81 cases, VASP's barriers and energies differed from that code's by a mean 0.016 eV in r²SCAN+rVV10 (1.4% of their mean size), by 0.009 eV or less in HSE06-D3(BJ) and RPBE (under 1%), and by 0.031 eV in rev-vdW-DF2 (3%). In the 38 quickest of 64 cases that were repeated whole, r²SCAN+rVV10's values differed by a median 0.013 eV (1%). But three of those searches ended with another path or site, and had values up to fourfold, or 1.5 eV, apart.", "In 97 random steps of this kind, searched with one potential, a second search with twice the tries found a path more than 0.1 eV lower, or one with no barrier, in 16, where barriers averaged 0.9 eV. Three slower ones hadn't ended, and neither search can find a mechanism that wasn't among its routes.", "In our DFT code, a finer k-mesh moved barriers and reaction energies by under 0.01 eV on average (under 1%), and by 0.17 eV at most.", "Energies are electronic ones, extrapolated to no smearing, with no zero-point, thermal or entropy terms and no spin–orbit coupling. They hold for this slab and coverage, and the slab's size wasn't varied for this case."], "reacting_bonds": {"site_and_mechanism": "with the molecule's Ga brought to a Si atom bonded to three Si, and its C to a Si atom bonded to three Si, across the bond between those", "bonds_to_form": ["Ga73–Si50", "C78–Si53"], "bonds_to_break": ["Ga73–C78"], "bonds_free_to_break_or_stay": ["Si50–Si53"]}, "outcome": "No barrier was found along this path. DFT followed it downhill to the reacted state. It starts 0.34 eV below the reactants apart, with the gas's nearest atom 3.5 Å from one of the surface's. The gas can also stay whole, as the adsorbed complex, and the barrier from that is unknown.", "values": [{"quantity": "barrier from the path's start to its end", "definition": "No saddle was found, in r²SCAN+rVV10. The other methods didn't test that.", "eV": {"r²SCAN+rVV10": 0.0}}, {"quantity": "adsorption energy", "definition": "The energy of the adsorbed complex less that of the reactants apart. It's negative where the gas binds, before it reacts. Only places near the reacting sites were searched.", "eV": {"r²SCAN+rVV10": -0.55, "HSE06-D3(BJ)": -0.56, "rev-vdW-DF2": -0.53, "RPBE": 0.22}, "agreement": "The slab's 3 methods with dispersion agree on the sign, and span 0.03 eV, or 5% of r²SCAN+rVV10's value. RPBE, without dispersion, has the opposite sign to r²SCAN+rVV10.", "zero_point_term_to_add_eV": {"r²SCAN+rVV10": 0.01}}, {"quantity": "reaction energy", "definition": "The energy of the path's end less that of the reactants apart. It's negative where the step releases energy. The product is the minimum in which this path ends, and may not be the lowest.", "eV": {"r²SCAN+rVV10": -2.95, "HSE06-D3(BJ)": -3.04, "rev-vdW-DF2": -2.72, "RPBE": -1.9}, "agreement": "The slab's 3 methods with dispersion agree on the sign, and span 0.32 eV, or 11% of r²SCAN+rVV10's value. RPBE, without dispersion, has the same sign as r²SCAN+rVV10.", "zero_point_term_to_add_eV": {"r²SCAN+rVV10": 0.08}}], "notes": ["A separate search over sites and conformers found no product of this equation alone that lies more than 0.05 eV below this path's.", "HSE06-D3(BJ)'s exact exchange is on VASP's coarser grid (PRECFOCK = Fast). "], "states": {"about": "All of these are r²SCAN+rVV10's, unless a key names another method. An atom's number is its place in the cell, and a bonded neighbour is any atom within about 1.3 times the sum of the covalent radii, which at a saddle can be a mere contact. Energies count from the surface before the step, with any arriving gas far away. A slab's gap and edges are those of the whole thin slab at its k-points, surface states and underside included, so they aren't the material's own. Those points omit Γ, so they can overstate even the slab's gap, and serve only to compare states. Where a molecule has no bound empty level, its LUMO is a state of its box. The dipole is the whole cell's, and is positive where its positive end is on top. Bader's charges are left out where their basins were doubtful, and on a slab with covalent bonds between like atoms, where their signs can mislead. Hirshfeld's are on another scale, and are usually several times smaller. ", "in_order": [{"state": "the surface before the step", "is": "a minimum", "lengths_Å": {"Si50–Si53": 2.34}, "bonded_neighbours_Å": {"Si50": "Si53 2.34, Si42 2.38, Si41 2.38", "Si53": "Si44 2.33, Si45 2.33, Si50 2.34"}, "hirshfeld_charges_e": {"Si50": -0.08, "Si53": 0.1}, "gap_eV": {"r²SCAN+rVV10": 0.44, "HSE06-D3(BJ)": 0.8}, "band_edges_from_the_vacuum_eV": {"r²SCAN+rVV10": {"highest_filled": -5.34, "lowest_empty": -4.9}, "HSE06-D3(BJ)": {"highest_filled": -5.5, "lowest_empty": -4.7}}, "dipole_e_Å": -0.22}, {"state": "the arriving gas", "is": "a molecule of GaC₃H₉", "lengths_Å": {"Ga73–C78": 1.96}, "bonded_neighbours_Å": {"Ga73": "C74 1.96, C82 1.96, C78 1.96", "C78": "H80 1.09, H81 1.09, H79 1.10, Ga73 1.96"}, "hirshfeld_charges_e": {"Ga73": 0.48, "C78": -0.25}, "homo_lumo_gap_eV": {"r²SCAN+rVV10": 5.4, "HSE06-D3(BJ)": 6.14}}, {"state": "the adsorbed complex", "is": "a minimum off the path, the lowest that was found with the gas whole, which may lie at another site", "energy_eV": -0.55, "lengths_Å": {"Ga73–C78": 1.99, "Ga73–Si49": 2.64, "H77–Si54": 2.86}, "bonded_neighbours_Å": {"Si49": "Si52 2.31, Si41 2.38, Si48 2.38, Ga73 2.64", "Si54": "Si55 2.33, Si45 2.37, Si46 2.37", "Ga73": "C78 1.99, C82 1.99, C74 1.99, Si49 2.64", "H77": "C74 1.10", "C78": "H80 1.09, H81 1.09, H79 1.10, Ga73 1.99"}, "hirshfeld_charges_e": {"Si49": 0.0, "Si54": -0.03, "Ga73": 0.3, "H77": -0.01, "C78": -0.25}, "gap_eV": {"r²SCAN+rVV10": 0.46, "HSE06-D3(BJ)": 0.82}, "dipole_e_Å": -0.52, "other_bonds_since_the_reactants": "Si49–Ga73 formed"}, {"state": "the path's start", "is": "no minimum, but the point from which DFT's free relaxation began, as the potential's search placed it", "energy_eV": -0.34, "lengths_Å": {"Ga73–Si50": 4.07, "C78–Si53": 3.8, "Ga73–C78": 1.97, "Si50–Si53": 2.34}}, {"state": "the path's end", "is": "a minimum", "energy_eV": -2.95, "lengths_Å": {"Ga73–Si50": 2.38, "C78–Si53": 1.88, "Ga73–C78": 4.43, "Si50–Si53": 2.41}, "bonded_neighbours_Å": {"Si50": "Si42 2.36, Si41 2.38, Si53 2.41, Ga73 2.38", "Si53": "C78 1.88, Si44 2.36, Si45 2.37, Si50 2.41", "Ga73": "C74 1.96, C82 1.97, Si50 2.38", "C78": "H80 1.09, H79 1.09, H81 1.09, Si53 1.88"}, "hirshfeld_charges_e": {"Si50": -0.03, "Si53": 0.12, "Ga73": 0.36, "C78": -0.2}, "gap_eV": {"r²SCAN+rVV10": 0.66, "HSE06-D3(BJ)": 1.02}, "dipole_e_Å": 0.14}]}, "structures": {"about": "Positions in Å of the reacting groups and the atoms that hold them, with the vacuum along +z. The slab is periodic in its plane, so two bonded atoms may be printed a cell apart. The minima and saddles are r²SCAN+rVV10's.", "the path's start": "Si41 4.24 6.79 13.78; Si42 6.80 9.35 13.78; Si44 6.65 4.06 13.77; Si45 9.52 6.93 13.76; Si50 5.90 7.69 15.24; Si53 7.47 6.11 14.52; Ga73 7.26 6.41 18.86; C74 5.47 5.76 19.35; H75 5.51 5.40 20.38; H76 5.15 4.93 18.72; H77 4.72 6.55 19.31; C78 8.56 5.17 18.04; H79 9.08 4.69 18.88; H80 9.32 5.67 17.45; H81 8.09 4.37 17.45; C82 7.93 8.14 19.51; H83 7.14 8.78 19.90; H84 8.65 7.95 20.31; H85 8.47 8.68 18.72", "the path's end": "Si41 4.21 6.76 13.70; Si42 6.84 9.41 13.71; Si44 6.68 4.13 13.75; Si45 9.45 6.90 13.76; Si50 6.01 7.61 15.00; Si53 7.69 5.88 14.97; Ga73 4.61 8.00 16.88; C74 4.25 6.51 18.11; H75 4.77 6.71 19.05; H76 4.60 5.55 17.72; H77 3.18 6.44 18.33; C78 8.18 5.39 16.73; H79 7.31 5.00 17.27; H80 8.59 6.24 17.27; H81 8.94 4.61 16.70; C82 3.64 9.70 17.05; H83 2.60 9.54 16.71; H84 3.59 10.02 18.09; H85 4.09 10.50 16.45"}, "run_times": ["search for the step's paths with the learned potential PET-MAD and D3(BJ) (85 atoms): 3,278 s on 16 vCPUs (AMD EPYC).", "first guesses at the step's saddles with the learned potential PET-MAD and D3(BJ) (85 atoms): 310 s on 16 vCPUs (AMD EPYC).", "searches for saddles and their ends with a learned potential, and not DFT, 2 runs (85 atoms): 32 to 400 s each on one shared H100.", "relaxations with a learned potential, and not DFT, 2 runs (85 atoms): 35 to 47 s each on one shared H100.", "checks of the proposed structures with the learned potential PET-MAD and D3(BJ), 2 runs (85 atoms): 38 to 59 s each on 8 vCPUs (Intel Xeon).", "r²SCAN+rVV10 relaxation in VASP, with the learned potential PET-MAD choosing the steps, 8 runs (72 to 85 atoms): 260 to 3,282 s each on 32 vCPUs (AMD EPYC, Intel Xeon).", "r²SCAN+rVV10 single point in VASP, after a rough start in RPBE, 10 runs (72 to 85 atoms): 287 to 2,522 s each on 32 vCPUs (AMD EPYC, Intel Xeon).", "r²SCAN+rVV10 relaxation of a molecule in VASP, with the learned potential PET-MAD choosing the steps (13 atoms): 440 s on 8 vCPUs (AMD EPYC).", "r²SCAN+rVV10 single point of a molecule in VASP, after a rough start in RPBE (13 atoms): 241 s on 8 vCPUs (AMD EPYC).", "r²SCAN+rVV10 search for saddles and their ends in VASP, with the learned potential PET-MAD choosing the steps (85 atoms): 5,016 s on 32 vCPUs (AMD EPYC).", "search for the lowest product with the learned potential PET-MAD and D3(BJ) (85 atoms): 325 s on 16 vCPUs (AMD EPYC).", "rev-vdW-DF2 single point of a molecule in VASP, after a rough start in RPBE (13 atoms): 92 s on 8 vCPUs (AMD EPYC).", "RPBE single point of a molecule in VASP, after a rough start in RPBE (13 atoms): 66 s on 8 vCPUs (Intel Xeon).", "HSE06-D3(BJ) single point of a molecule in VASP, after a rough start in RPBE (13 atoms): 95 s on 8 vCPUs (Intel Xeon).", "rev-vdW-DF2 single point in VASP, after a rough start in RPBE, 3 runs (72 to 85 atoms): 879 to 2,116 s each on 16 vCPUs (AMD EPYC).", "RPBE single point in VASP, after a rough start in RPBE, 3 runs (72 to 85 atoms): 726 to 866 s each on 16 vCPUs (AMD EPYC).", "HSE06-D3(BJ) single point in VASP, after a rough start in RPBE, 3 runs (72 to 85 atoms): 789 to 994 s each on 32 vCPUs (AMD EPYC).", "r²SCAN+rVV10 force constants by finite differences in VASP, 3 runs (72 to 85 atoms): 3,566 to 13,165 s each on 32 vCPUs (AMD EPYC, Intel Xeon).", "r²SCAN+rVV10 force constants by finite differences in VASP (13 atoms): 6,270 s on 8 vCPUs (Intel Xeon)."]}